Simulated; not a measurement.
{"formula": "CuZn2(PO4)2", "space_group": "P-1", "property": "lattice thermal conductivity", "of": {"temperature_K": 300}, "method": {"name": "the phonons' Boltzmann equation with three-phonon, four-phonon and isotope scattering but none by spins, and wave-like tunnelling between branches, on forces from r²SCAN", "program": "The DFT code, phono3py 4.13 and FourPhonon 1.3, with our own scripts for the force constants", "known_error": "In our test of r²SCAN near 300 K on 44 crystals that are bonded in three dimensions, it lay typically 13% above single crystals' measured values and 50% above polycrystals', and one in ten was off by a factor of 2. None of those was a metal or a magnet, or held hydrogen."}, "notes": ["The crystal is taken as perfectly ordered, and any mixing of its elements on one kind of site, as in a solid solution, would usually lower the conductivity, and greatly if their masses differ widely.", "The conductivity is a mean over directions, for the perfect lattice as it is at 0 K, whether or not that survives to this temperature.", "The force constants were fitted to the forces in 70 randomly displaced supercells, with Born charges found by perturbation theory with PBEsol+U, on the crystal as relaxed in that, with a U of 7 eV on Cu.", "The forces are those of the antiferromagnetic state that was calculated, at 0 K. Heat that the spins carry is left out, and so is their scattering of phonons. That scattering would lower the lattice's part, above all where the spins are disordered. In our test at 300 K, MnF₂, MnO and MnTe, and NiO and Fe₂O₃ with a U, came out at 0.7 to 1.4 times their measured conductivities, but Cr₂O₃ at 3.4 times.", "The strongest bonds set the cubic forces' share, which says little of a loosely held atom.", "The carriers' medians are weighted by the heat that each mode carries, and that of the free path needn't be the product of the other two. These medians follow whichever modes still carry the heat, so more scattering can raise them.", "Branches are counted from the lowest at each wavevector.", "The phonons' mesh has 693 wavevectors, and a listed mode's share of the heat is that of all its equivalent wavevectors together. The modes nearest Γ also stand for the longer waves that the mesh misses, so their shares, and those of the lowest frequencies, depend on the mesh.", "Tunnelling between branches is in the conductivity, and is left out of the shares of the heat and of the medians.", "An element's sites are numbered in the order in which the structure lists them.", "The heat capacity and the diffusivity too are the vibrations' alone.", "Wavevectors q are in the reciprocal axes of the conventional cell.", "The remaining notes are on the crystal's structure and ground state.", "r²SCAN can choose the wrong magnetic order, or give one to a crystal that really has none."], "caution": "The crystal's structure or ground state is in some doubt; see the notes after the results.", "structure": {"cell": {"a": 4.861, "b": 5.207, "c": 6.483, "alpha": 71.48, "beta": 86.68, "gamma": 67.84}, "sites": [["Cu", "1a", 0, 0, 0], ["Zn", "2i", 0.2816, 0.2492, 0.3092], ["P", "2i", 0.3579, 0.3556, 0.7742], ["O", "2i", 0.1452, 0.6662, 0.6593], ["O", "2i", 0.2338, 0.225, 0.9916], ["O", "2i", 0.3358, 0.6379, 0.1727], ["O", "2i", 0.401, 0.1556, 0.633]], "relaxed_in": "r²SCAN", "starting_structure": "a calculated one from the Open Quantum Materials Database"}, "values": {"conductivity_W_per_m_K": 6.9, "conductivity_by_axis_W_per_m_K": {"a": 8.6, "b": 6.9, "c": 5.6}, "principal_conductivities_W_per_m_K": [5.0, 6.9, 8.8], "isotopically_pure_conductivity_W_per_m_K": 7.0, "conductivity_in_100_nm_grains_W_per_m_K": 4.3, "conductivity_by_axis_within_one_100_nm_grain_W_per_m_K": {"a": 5.3, "b": 4.2, "c": 3.8}, "frequency_below_which_heat_is_carried_in_100_nm_grains_cm-1": {"50%": 80, "90%": 191}, "percent_of_heat_by_the_lowest_three_branches_in_100_nm_grains": 74, "lattice_thermal_diffusivity_mm2_per_s": 2.7, "isochoric_heat_capacity_MJ_per_m3_K": 2.53, "heat_carriers": {"median_free_path_nm": 48, "median_speed_km_per_s": 3.0, "median_lifetime_ps": 12, "percent_of_heat_capacity_that_carries_half_the_heat": 0.72}, "frequency_below_which_heat_is_carried_cm-1": {"50%": 61, "90%": 158}, "percent_of_heat_by_frequency_cm-1": {"0 to 25": 13, "25 to 50": 25, "50 to 75": 23, "75 to 100": 17, "100 to 125": 7, "125 to 150": 3, "150 to 175": 3, "175 to 200": 2, "200 to 225": 1, "over 225": 4}, "percent_of_heat_by_branch": {"1": 29, "2": 31, "3": 23, "4": 2, "5": 1, "6": 2, "7 to 39": 11}, "modes_that_carry_the_most_heat": [{"branch": 2, "at": "q = (1/11, 0, 0)", "equivalent_wavevectors": 2, "frequency_cm-1": 25, "speed_km_per_s": 3.7, "lifetime_ps": 100, "percent_of_heat": 2.8}, {"branch": 1, "at": "q = (0, 1/9, 0)", "equivalent_wavevectors": 2, "frequency_cm-1": 24, "speed_km_per_s": 3.1, "lifetime_ps": 110, "percent_of_heat": 2.4}, {"branch": 2, "at": "q = (0, 0, 1/7)", "equivalent_wavevectors": 2, "frequency_cm-1": 27, "speed_km_per_s": 3.7, "lifetime_ps": 73, "percent_of_heat": 2.4}, {"branch": 1, "at": "q = (1/11, 0, 0)", "equivalent_wavevectors": 2, "frequency_cm-1": 19, "speed_km_per_s": 3.0, "lifetime_ps": 140, "percent_of_heat": 2.4}, {"branch": 3, "at": "q = (1/11, 1/9, 0)", "equivalent_wavevectors": 2, "frequency_cm-1": 51, "speed_km_per_s": 5.9, "lifetime_ps": 30, "percent_of_heat": 2.4}, {"branch": 3, "at": "q = (1/11, 0, 0)", "equivalent_wavevectors": 2, "frequency_cm-1": 48, "speed_km_per_s": 7.1, "lifetime_ps": 24, "percent_of_heat": 2.4}, {"branch": 1, "at": "q = (1/11, 1/9, 0)", "equivalent_wavevectors": 2, "frequency_cm-1": 22, "speed_km_per_s": 2.7, "lifetime_ps": 120, "percent_of_heat": 2.1}, {"branch": 3, "at": "q = (0, 1/9, 0)", "equivalent_wavevectors": 2, "frequency_cm-1": 44, "speed_km_per_s": 5.8, "lifetime_ps": 26, "percent_of_heat": 1.9}], "heat_capacity_weighted_anharmonic_linewidth_percent_of_frequency": 1.9, "cubic_forces_at_classical_thermal_displacements_percent_of_harmonic": 14, "four_phonon_percent_of_heat_carrying_phonons_scattering": 7, "tunnelling_percent_of_conductivity": 4}, "ground_state": {"method": "r²SCAN", "program": "dft", "energy_above_hull_meV_per_atom": 0, "magnetic_order": "antiferromagnetic", "kind_of_order_is_decided_in_this_method": false}, "notes_on_the_results": {"notes": ["The direction of the lowest principal value lies 15° from the normal to a and b.", "The conductivity would be 7% higher without four-phonon scattering, and unchanged in the relaxation-time approximation.", "Our own correction for the longest sound waves, which phono3py's mesh samples poorly, gives 15% of the conductivity.", "The grains' walls are taken to scatter every phonon. The conductivity in grains includes 0.27 W/(m K) of tunnelling, which was calculated again with the walls' scattering added to the modes' widths. The values by axis within one grain include tunnelling.", "Tunnelling isn't calculated again for the mean values without four-phonon scattering and with one isotope of each element, but is held at 0.26 W/(m K).", "By the fitted force constants, the lowest optical mode at Γ is 110 cm⁻¹, with 60% of its kinetic energy on Zn and 32% on O (14% on O1 and 14% on O4); and the lowest mode of the waves that double the cell, at q = (0, 0, 1/2), is 59 cm⁻¹, with 40% of its kinetic energy on Zn, 27% on O, 20% on Cu and 13% on P. A mode can be low because its atoms are heavy, so these shares needn't show which atom is held most loosely.", "A separate calculation of its harmonic spectrum, by frozen waves, found no imaginary mode at its own wavevectors.", "The remaining notes are on the crystal's structure and ground state.", "The magnetic order is undecided, since the lowest states are too close to rank with confidence.", "The gap depends on the order: in r²SCAN and on the same k-points, another state, with a net moment of 1.0 μB per formula unit, has a gap that is 0.11 eV narrower.", "Without a U, the gap in r²SCAN of a compound with moments on an open d shell can be several times too narrow."]}, "run_times": {"this_property": ["Drawing of randomly displaced supercells: 3 s on 4 vCPUs (AMD EPYC).", "r²SCAN single point, 74 runs (spin-polarised): from 20 s (78 atoms, 2×2×2 k-mesh) to 1.7 min (130 atoms, 2×2×2 k-mesh) on 16 vCPUs (AMD EPYC), summing to 57 min.", "PBEsol+U single point, 3 runs (26 atoms, spin-polarised): from 7 s (36 k-points) to 20 s (150 k-points) on 16 vCPUs (AMD EPYC), summing to 35 s.", "PBEsol+U search for the lowest filling of the orbitals (26 atoms, 12 k-points, spin-polarised, light settings): 19 s on 4 vCPUs (AMD EPYC).", "PBEsol+U relaxation (26 atoms, 36 k-points, spin-polarised, 7 steps): 18 s on 16 vCPUs (AMD EPYC).", "PBEsol+U single point with band energies, 3 runs (26 atoms, 150 k-points, spin-polarised): from 22 s (bands at 15 k-points) to 46 s (bands at 156 k-points) on 16 vCPUs (AMD EPYC), summing to 97 s.", "PBEsol+U DFPT permittivity and Born charges with their ground state (26 atoms, 64 k-points, further k-points of its own for the field's response, spin-polarised): 53 s on 16 vCPUs (AMD EPYC).", "phono3py and FourPhonon, phonon Boltzmann transport with three-phonon scattering and randomly sampled four-phonon processes, after a fit of force constants to given forces (13 atoms, 693 three-phonon q-points): 13 min on 16 vCPUs (AMD EPYC).", "Together these used 20 vCPU-hours."]}}